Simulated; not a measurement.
{"formula": "LiBaScS3", "space_group": "Cmcm", "property": "band gap", "method": {"name": "HSE06, without phonons or spin–orbit coupling, but for the values that name the coupling", "program": "dft", "known_error": "In our tests on 150 semiconductors to which it gave 1 to 4 eV, HSE06 missed the measured gap by 0.3 eV on average, and was up to about 1 eV too narrow in ionic ones."}, "notes": ["Coordinates of k are in the reciprocal axes of the conventional cell."], "structure": {"cell": {"a": 3.965, "b": 13.385, "c": 9.836}, "sites": [["Li", "4c", 0, 0.4702, 0.25], ["Ba", "4c", 0, 0.7442, 0.25], ["Sc", "4a", 0, 0, 0], ["S", "4c", 0, 0.0616, 0.25], ["S", "8f", 0, 0.374, 0.0519]], "relaxed_in": "r²SCAN", "starting_structure": "a calculated one, made by putting other elements into a structure from the Materials Project or the Crystallography Open Database and relaxing it with the learned potential PET-OMat"}, "values": {"band_gap_eV": 2.41, "gap_type": "indirect", "valence_top_at": "Γ", "conduction_bottom_at": "zone-boundary point k = (0, 1, 0)", "least_direct_gap_eV": 2.65, "least_direct_gap_at": "zone-boundary point k = (0, 1, 0)", "band_gap_with_spin_orbit_eV": 2.39}, "ground_state": {"method": "r²SCAN", "program": "dft", "energy_above_hull_meV_per_atom": 3, "band_gap_eV": 1.82, "magnetic_order": "none"}, "notes_on_the_results": {"notes": ["The gap with spin–orbit coupling is HSE06's, less the 0.02 eV that the coupling takes from the gap in r²SCAN on this structure."]}, "run_times": {"this_property": ["HSE06 single point with band energies (12 atoms, 48 k-points, bands at 1 k-point): 11 s on 16 vCPUs (AMD EPYC).", "r²SCAN+SOC single point with band energies (12 atoms, 48 k-points, with a search for the band edges over many further k-points): 13 s on 16 vCPUs (Intel Xeon).", "Together these used 6.4 vCPU-minutes.", "Of these, the runs added for a study of the band edges with spin–orbit coupling (methods run: r²SCAN+SOC) used 3.5 vCPU-minutes.", "A calculation may also rest on runs that weren't added for it."]}}